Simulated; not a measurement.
{"formula": "AgF", "space_group": "Fm-3m", "property": "the electronic and static permittivities, Born charges and optical vibrations at Γ", "method": {"name": "the dielectric response, starting from the crystal as relaxed in HSE06+D3", "program": "our DFT code", "run_in": "HSE06+D3", "as_run": ["Our DFT code calculated the response to a field and the vibrations at Γ by perturbation theory in HSE06+D3, for the relaxed crystal."], "by_quantity": ["birefringence: HSE06+D3, of the electrons alone, at long wavelengths; in size", "refractive index: HSE06+D3, of the electrons alone, at long wavelengths"], "in_general": "Perturbation theory gives the electronic permittivity and, except in most magnets, the Born charges. Where it can't take the ground state's functional, another stands in. Harmonic vibrations give the ions' part. Against measurements, r²SCAN's electronic permittivity was typically 5% off (HSE06's 2%), at worst 31% high or 66% low, and the top frequency 3%. Across 120 crystals, r²SCAN's static permittivity was typically 4% off below 20, and 21% above. Our DFT code gives the electrons' response and force constants. A repeat uses VASP. Our own scripts take slopes where runs give only forces or Berry phases, impose symmetry and sum rules, find the modes, and apply Gonze and Lee's formulas."}, "notes": ["Our DFT code calculated the response to a field and the vibrations at Γ by perturbation theory in HSE06+D3, for the relaxed crystal."], "values": {"electronic_permittivity": 3.34, "static_permittivity": 9.3, "refractive_index": 1.827, "birefringence": 0, "lowest_optical_vibration_at_Γ_in_cm⁻¹": 184, "highest_vibration_at_Γ_without_the_longitudinal_shift_in_cm⁻¹": 184, "highest_vibration_at_Γ_with_the_longitudinal_shift_in_cm⁻¹": 308}, "structure": {"cell": {"a": 4.926}, "sites": [["Ag", "4a", 0, 0, 0], ["F", "4b", 0.5, 0.5, 0.5]], "relaxed_in": "HSE06+D3", "starting_structure": "a measured one from the Crystallography Open Database"}, "notes_on_the_results": {"notes": ["Electronic permittivity ε∞, with the ions held: 3.34. Well below the gap and above the vibrations, the mean gives a refractive index of 1.827.", "Born charges in e, as means over directions: Ag +1.41, F −1.41.", "Static permittivity, with the ions free and the cell held: 9.30. The ions' part comes from the vibration at 184 cm⁻¹, whose kinetic energy is 85% F and 15% Ag.", "Optical vibrations at Γ, without the longitudinal shift, in cm⁻¹: 184* (×3). Those marked * are infrared-active. With the field that a long polar wave brings, the highest frequency in any direction is 308 cm⁻¹."]}, "run_times": {"this_calculation": ["Our DFT code, HSE06+D3 DFPT Γ-point phonons with their ground state (2 atoms, 11×11×11 k-mesh): 2.1 min on 16 vCPUs (Intel Xeon).", "Our DFT code, HSE06 single point (2 atoms, 7×7×7 k-mesh): 15 s on 16 vCPUs (Intel Xeon).", "Our DFT code, HSE06 DFPT permittivity and Born charges with their ground state (2 atoms, 7×7×7 k-mesh): 43 s on 16 vCPUs (Intel Xeon).", "Together these used 49 vCPU-minutes."]}}